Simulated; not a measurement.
{"film": "amorphous In–Zn oxide (In:Zn = 2:1)", "defect": "two H in an oxygen vacancy", "method": "Plane-wave PAW DFT in VASP 6.6.1, with the potentials In_d, Ga_d_GW, Zn, O and H, at 450 eV, in a periodic amorphous cell of about 72 metal atoms, made self-consistent at the one k-point (¼, ¼, ¼). Each run begins with a rough one in PBEsol, which in a charged cell gives a BRMIX warning, as it starts from neutral atoms. Every run is a single point at a structure that r²SCAN relaxed in our DFT code, in a cell that a learned potential had quenched. A defect's structure is a minimum from a search about one site. It needn't be the lowest there, nor its charge the stable one. The cell has one defect for about 100 O, and a uniform background cancels any charge. Its O are matched to the perfect film's by the least movement, which also names any vacant site, and a distance from the defect is from the nearest of that site and its H. r²SCAN and LAK are meta-GGAs, and HSE06 is a screened hybrid. A shift is a core electron's binding energy, as XPS sees it, less its element's mean in the perfect cell. An initial-state shift has no hole, and is that of the depth of r²SCAN's 1s level, for the metals too. A shift with the hole comes from the cost in total energy of taking an electron from one atom's O 1s, In 3d, Ga 2p or Zn 2p shell and out of the cell, while the valence electrons relax, without spin, and the atoms and the other core electrons are held. That cost less the 1s level's depth is set against its mean over eight O, or two atoms of that metal, drawn at random from the perfect cell, and the difference is added to the initial-state shift. A defect's cell is aligned with the perfect one on the levels of the half of the atoms that lie furthest from the defect. The atoms described are any hydroxyl's O, the nearest metal to any H on metal and, where electrons are trapped, the nearby metal or pair of metals whose spheres gain most s electrons in r²SCAN. Beside an H, those must also match the metals that hold the electrons in our DFT code. If that leaves no O or no metal, the most changed one is added, which is that within 4 Å whose 1s level the defect moves most, up or down. In, Ga and Zn count as bonded to O within 2.65, 2.35 and 2.5 Å, and to H within 2.45, 2.2 and 2.25, and H to O within 1.3.", "film's_making": "The film is modelled by 8 cubic, periodic and stoichiometric cells of 168 atoms, with no surface and no hydrogen of their own. A learned potential cooled each from a melt, at 30 K/ps from 1,900 to 700 K, at no pressure. Most compositions were cooled more slowly, but those like this one then tend to crystallise. r²SCAN relaxed the cells to zero pressure, though a cube keeps a shear stress of about 1 GPa, and aged them: it put a vacancy (neutral, and +2) or a proton at each O, or a hydride beside each metal atom, relaxed, undid that and relaxed again, and kept any form that was over 0.04 eV lower with no O–O or metal–metal bond. A wider search can still find lower ones. A sputtered or ALD film isn't made so, and its structure may differ.", "known_errors": "An initial-state shift can have the wrong sign beside a defect: in our first 450 or so defects, r²SCAN's hole added 0.4 to 1.0 eV at a hydroxyl, and took 0.3 to 1.0 eV from a metal with trapped electrons, 0.2 ± 0.1 from a hydride's metal and 0.1 ± 0.2 from an O beside a vacancy. Beside a charged defect that was alone, with no free carriers, the shifts would be roughly 0.2 eV higher for each positive charge and lower for each negative one, which can be 100% of them, and that isn't added. The few drawn atoms leave the zero of the shifts with a hole unsure by about 0.04 eV, or 8% of a shift of 0.5 eV. In five defects' cells, a cutoff of 600 eV or four k-points moved r²SCAN's shifts by at most 0.01 eV, or 2% of their mean size. Between gases, such shifts were within about 5% of those of PySCF with all electrons, though each metal had only two or three gases. No larger cell was tried, and no second code has repeated a film.", "lab_check": "Against hydroxyls' measured O 1s shifts in eight crystalline hydroxides and oxyhydroxides, r²SCAN's were 14% (0.16 eV) off on average, mostly too small, which passes our bar of 25%. LAK's and HSE06's were 12% off. In amorphous InGaZnO₄, ZnGa₂O₄ and ZnAl₂O₄, seven separations of O 1s from a metal's line, less the same in that metal's own oxide, were 92% (0.23 eV) off in r²SCAN, which misses that bar, though the sources themselves scatter by 0.1 to 0.3 eV. The shifts of metal–metal bonds in GaSe and InSe had the right sign and were 33% too small, but are too few for a test. No shift at a vacancy or a hydride was checked.", "series": "XPS shifts: pairs of H in oxygen vacancies in amorphous In–Zn oxide (In:Zn = 2:1)", "cell": {"name": "cell 1, site 108", "atoms_with_no_defect": "In48 Zn24 O96", "side_Å": 13.05, "film's_density_g/cm³": 6.48}, "charge": "+2", "hydrogen_is": "one H on metal and a hydroxyl", "metals_about_the_vacant_site_in_the_perfect_film": "In2Zn2", "atoms_within_4_Å_of_the_defect_or_described_below,_by_their_numbers_in_this_cell,_xyz_in_Å": "the vacant site: 0.41 -0.07 0.48; H 167: 0.00 0.00 0.00; H 168: -0.59 -1.59 1.57; O 157: -0.81 -2.09 2.36; Zn 66: -1.42 0.96 0.12; In 45: 0.82 -1.27 -1.08; O 150: -2.66 -0.43 0.94; O 93: 2.64 -0.40 -0.56; In 43: -2.88 -1.30 2.94; In 30: 2.66 1.48 0.31; In 44: -1.37 -4.20 1.94; Zn 55: -2.67 -2.09 -0.17; Zn 69: 1.45 -1.46 3.42; O 160: 1.51 2.08 1.85; O 165: -0.98 -2.44 -1.06; O 164: -0.64 2.65 -0.78; O 97: -1.14 2.01 1.85; O 88: 2.39 -2.27 1.99; Zn 51: 0.08 1.52 3.30; O 132: 0.39 -0.10 4.34; O 130: 0.29 -0.99 -3.15; Zn 65: 0.11 3.27 0.94; O 142: 0.14 -4.79 0.58; O 140: -3.18 -3.48 2.91; Zn 56: 0.69 2.66 -2.15; O 120: -3.04 1.35 -1.31; O 119: -3.04 -3.99 0.41; O 84: 1.81 -3.20 -1.01; In 19: 3.96 -1.36 0.81; In 47: 2.11 -4.30 0.93; O 100: -2.34 -1.91 5.02; O 143: 2.44 2.97 -1.09", "atoms": [{"line": "O 1s of atom 157", "is": "a hydroxyl's O", "neighbours_(and_how_many_O_each_metal_has)": "In at 2.21 Å (6 O), In at 2.28 Å (6 O); H at 0.967 Å", "from_the_defect_Å": 0.97, "in_the_perfect_film": "Zn at 1.96 Å (4 O), Zn at 2.05 Å (4 O), In at 2.11 Å (6 O), In at 2.14 Å (6 O)", "moved_from_there_Å": 0.53, "initial-state_shift_in_r²SCAN_eV": 0.73, "of_which_the_change_from_the_perfect_film_eV": 0.76, "shift_with_the_hole_eV": {"r²SCAN": 1.43, "LAK": 1.6, "HSE06": 1.44}}, {"line": "Zn 2p of atom 66", "is": "the nearest metal to an H on metal", "neighbours": "O at 2.04, 2.04, 2.07 and 2.20 Å; H at 1.72 Å; nearest metal Zn at 2.86 Å", "from_the_defect_Å": 1.72, "in_the_perfect_film": "O at 1.95, 1.96, 1.99 and 2.05 Å; nearest metal Zn at 2.84 Å", "moved_from_there_Å": 0.3, "initial-state_shift_in_r²SCAN_eV": 0.3, "of_which_the_change_from_the_perfect_film_eV": 0.36, "shift_with_the_hole_eV": {"r²SCAN": 0.0, "LAK": 0.0, "HSE06": -0.02}}], "other_atoms_within_4_Å": {"columns": "the atom (and its neighbours), its distance from the defect in Å, its initial-state shift in r²SCAN, and the change in that from the perfect film, in eV", "rows": ["In 45 (4 O and 1 H, was 5 O) 1.86 0.39 0.21", "O 150 (InZn3) 2.45 0.07 -0.10", "O 93 (In3) 2.48 0.23 0.33", "In 43 (6 O) 2.68 0.47 0.01", "In 30 (5 O) 2.74 0.18 0.31", "In 44 (6 O) 2.74 -0.17 0.15", "Zn 55 (4 O) 2.76 0.32 0.12", "Zn 69 (4 O) 2.76 0.31 0.40", "O 160 (In2Zn2) 2.78 -0.13 0.22", "O 165 (In2Zn2) 2.79 0.00 -0.13", "O 164 (InZn3) 2.84 -0.30 -0.32", "O 97 (InZn3) 2.94 -0.20 0.04", "O 88 (In2Zn2) 3.09 0.18 -0.09", "Zn 51 (5 O) 3.26 -0.30 0.17", "O 132 (In2Zn2, was InZn2) 3.30 -0.07 0.14", "O 130 (In4) 3.32 0.37 0.01", "Zn 65 (4 O) 3.39 -0.18 -0.10", "O 142 (In2Zn2) 3.43 -0.01 0.14", "O 140 (In3Zn) 3.47 -0.25 0.10", "Zn 56 (4 O) 3.49 0.11 -0.20", "O 120 (In2Zn2) 3.58 -0.17 0.20", "O 119 (InZn3) 3.61 0.07 0.00", "O 84 (In3Zn) 3.74 0.18 0.08", "In 19 (6 O) 3.78 -0.06 0.01", "In 47 (6 O) 3.88 0.17 0.07", "O 100 (In4) 3.88 0.24 -0.03", "O 143 (In2Zn2) 3.98 0.34 0.10"]}, "initial-state_shifts_in_r²SCAN_of_the_cell's_94_O_other_than_a_hydroxyl's": {"mean_change_from_the_perfect_film_of_the_16_within_4_Å_eV": 0.04, "greatest_eV": {"here": 0.81, "at_the_same_sites_in_the_perfect_film": 0.78}, "number_over_+0.8_eV": {"here": 1, "at_the_same_sites_in_the_perfect_film": 0}}, "rough_addition_to_the_shifts_beside_the_defect_if_it_were_alone,_with_no_background_or_free_carriers,_as_a_point_charge_in_the_film's_calculated_static_permittivity_eV": 0.36, "mean_seconds_for_one_hole_on_16_vCPUs,_with_the_last_two_starting_from_r²SCAN's_orbitals": {"the start in PBEsol": 243, "r²SCAN": 476, "LAK": 437, "HSE06": 2068}, "run_times": ["r²SCAN ground state, with core levels and field gradients, in VASP, 2 runs (168 to 169 atoms): 677 to 785 s each on 16 vCPUs (AMD EPYC, Intel Xeon).", "single points with a core hole in r²SCAN, then LAK, then HSE06, in VASP, 2 runs (169 atoms): 3,024 to 3,428 s each on 16 vCPUs (Intel Xeon).", "LAK ground state, with core levels and field gradients, in VASP (169 atoms): 1,131 s on 16 vCPUs (AMD EPYC).", "HSE06 ground state, with core levels and field gradients, in VASP (169 atoms): 3,541 s on 16 vCPUs (AMD EPYC)."]}